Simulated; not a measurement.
{"formula": "Na2Pd3In", "space_group": "R-3m", "property": "electric field gradients and quadrupole couplings", "method": {"name": "r²SCAN", "program": "our DFT code", "known_error": "In our tests on 74 crystals, 83 quadrupole couplings of various elements lay typically 10% from the measured ones, and within 25% four times in five, though small ones can be far off."}, "notes": ["The gradients are for atoms at rest. Vzz is the tensor's principal value of largest size. A coupling is the size of eQVzz/h, for the isotope's tabulated quadrupole moment Q (Stone, IAEA, INDC(NDS)-0833, 2021).", "Spin–orbit coupling is left out, which can move the gradients at and beside In. In our tests it moved some heavy elements' by next to nothing, and Bi's in Bi₂Se₃ by over half.", "The gradient at Pd is what is left of large parts that cancel. In our repeats of gradients over 0.3 × 10²¹ V/m² that passed our other checks, our DFT code's and VASP's sizes differed by over a quarter at 3 of 36 sites of Pd and 12 of 55 of Pt."], "caution": "Some of these results are doubtful; see the notes after them.", "values": {"sites": {"Na": {"Vzz_1e21_V_per_m2": -0.04}, "Pd": {"Vzz_1e21_V_per_m2": -8.34, "asymmetry": 0.52, "isotope": "105Pd", "quadrupole_coupling_size_MHz": 133, "highest_NQR_line_MHz": 38.1}, "In": {"Vzz_1e21_V_per_m2": -20.7, "asymmetry": 0.0, "Vzz_axis": "along c", "isotope": "115In", "quadrupole_coupling_size_MHz": 386, "highest_NQR_line_MHz": 64.4}}}, "structure": {"cell": {"a": 5.546, "c": 12.959}, "sites": [["Na", "6c", 0, 0, 0.3803], ["Pd", "9d", 0.5, 0, 0.5], ["In", "3a", 0, 0, 0]], "relaxed_in": "r²SCAN", "starting_structure": "a calculated one from the Alexandria database"}, "ground_state": {"method": "r²SCAN", "program": "our DFT code", "energy_above_hull_meV_per_atom": 23, "magnetic_order": "none"}, "notes_on_the_results": {"notes": ["By Löwdin's projections, In's p orbital along the axis of Vzz holds 0.90 electrons, and the two across it 0.68 each on average. These counts move charge from anions to cations, so they compare only between sites with like neighbours, and to about 0.03 electron. In our tests such counts followed large changes of a gradient, but not always those of about 10%.", "At Na and Pd, a coarser mesh of k-points may change the gradient by up to a quarter, or by 0.04 × 10²¹ V/m² where it is small.", "At Na the asymmetry comes out as 0.00, and 23Na's coupling and highest NQR line as 0.1 and 0.05 MHz. Only Vzz is given as a value, and it shows only that the gradient is near zero, since in a metal so small a one may be mostly the k-mesh's noise.", "The remaining notes are on the crystal's structure and ground state.", "The crystal lies 23 meV per atom above another structure of this formula, one from our own calculations in space group P4_332."]}, "run_times": {"this_property": ["Our DFT code, r²SCAN single point with electric field gradients (6 atoms, 15×15×15 k-mesh): 36 s on 16 vCPUs (Intel Xeon).", "Our DFT code, r²SCAN single point with electric field gradients (6 atoms, 12×12×12 k-mesh): 24 s on 4 vCPUs (Intel Xeon).", "Our DFT code, r²SCAN single point (6 atoms, 9×9×9 k-mesh): 23 s on 4 vCPUs (Intel Xeon).", "Together these used 13 vCPU-minutes."]}}